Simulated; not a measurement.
{"formula": "MnPdAuZn", "space_group": "I-4m2", "property": "altermagnetism and spin splitting", "method": {"name": "r²SCAN", "program": "dft", "known_error": "Its classing of a given order agreed with a second analysis for all 137 antiferromagnets in our tests, so it is as sure as the calculated order and structure."}, "notes": ["These values belong to the calculated collinear order, which may well not be the real one, and another order would have others.", "In the calculated order, spins are opposed in half of the Mn–Mn pairs at 4.38 Å and in all at 4.49 Å. The real crystal's pattern can be another.", "The values leave out spin–orbit coupling.", "The remaining notes are on the crystal's structure and ground state.", "r²SCAN can give a metal moments that are too large, or that the real one lacks, and can choose the wrong order."], "caution": "The crystal's structure or ground state is in some doubt; see the notes after the results.", "structure": {"cell": {"a": 4.491, "c": 6.029}, "sites": [["Mn", "2a", 0, 0, 0], ["Pd", "2c", 0, 0.5, 0.25], ["Au", "2d", 0, 0.5, 0.75], ["Zn", "2b", 0, 0, 0.5]], "relaxed_in": "r²SCAN", "starting_structure": "a calculated one from the Alexandria database"}, "values": {"is_altermagnet": false, "largest_spin_moment_within_a_sphere_μB": 4.15}, "ground_state": {"method": "r²SCAN", "program": "dft", "energy_above_hull_meV_per_atom": 60, "magnetic_order": "antiferromagnetic"}, "notes_on_the_results": {"notes": ["It isn't an altermagnet, since a translation takes one spin's atoms to the other's, which makes the two spins' bands the same at every k-point. None of the orders that were searched is one.", "The remaining notes are on the crystal's structure and ground state.", "The crystal's relaxation began in space group F-43m with 4 atoms in the primitive cell, and didn't keep that symmetry.", "A non-collinear magnetic order, of which none was calculated, is likely to be lower."]}}